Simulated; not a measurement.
{"formula": "AgScTe2", "space_group": "P-42_1m", "property": "electric field gradients and quadrupole couplings", "method": {"name": "r²SCAN+rVV10", "program": "dft", "known_error": "In our tests on 74 crystals, 83 quadrupole couplings of various elements lay typically 10% from the measured ones, and within 25% four times in five, though small ones can be far off."}, "notes": ["The gradients are for atoms at rest. Vzz is the tensor's principal value of largest size. A coupling is the size of eQVzz/h, for the isotope's tabulated quadrupole moment Q (Stone, IAEA, INDC(NDS)-0833, 2021).", "Spin–orbit coupling is left out, which can move the gradients at and beside Te. In our tests it moved some heavy elements' by next to nothing, and Bi's in Bi₂Se₃ by over half.", "The remaining notes are on the crystal's structure and ground state.", "r²SCAN+rVV10 puts Cu's and Ag's filled d levels too high, so such a compound's gap is typically 0.6 to 1.1 eV too narrow, and can close."], "caution": "The crystal's structure or ground state is in some doubt; see the notes after the results.", "structure": {"cell": {"a": 6.884, "c": 4.455}, "sites": [["Ag", "2a", 0, 0, 0], ["Sc", "2c", 0, 0.5, 0.1934], ["Te", "4e", 0.2005, 0.7005, 0.7058]], "relaxed_in": "r²SCAN+rVV10", "starting_structure": "a calculated one, made by putting other elements into a structure from the Materials Project or the Crystallography Open Database and relaxing it with the learned potential PET-OMat"}, "values": {"sites": {"Ag": {"Vzz_1e21_V_per_m2": 4.62, "asymmetry": 0.0}, "Sc": {"Vzz_1e21_V_per_m2": -0.27, "asymmetry": 0.5, "Vzz_axis": "along c", "isotope": "45Sc", "quadrupole_coupling_size_MHz": 1.44, "highest_NQR_line_MHz": 0.3}, "Te": {"Vzz_1e21_V_per_m2": -7.83, "asymmetry": 0.69}}}, "ground_state": {"method": "r²SCAN+rVV10", "program": "dft", "energy_above_hull_meV_per_atom": 18, "magnetic_order": "none"}, "notes_on_the_results": {"notes": ["The remaining notes are on the crystal's structure and ground state.", "Another structure of this formula, one built by analogy with a form of AgScSe₂, in space group P-3m1, lies 14 meV per atom below the crystal."]}, "run_times": {"this_property": ["r²SCAN+rVV10 single point with electric field gradients (8 atoms, 180 k-points): 15 s on 4 vCPUs (AMD EPYC)."]}}